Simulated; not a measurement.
{"formula": "ScNi2Ge", "space_group": "P6_3/mmc", "property": "Bader charges", "method": {"name": "r²SCAN, with Bader's analysis of the density", "program": "our DFT code", "known_error": "In our tests on over 100 crystals, our DFT code's and VASP's mean charges of an element differed by 0.01 e in the median, and by about 0.3 e at most, in perchlorates, where our DFT code's match a calculation with all the electrons."}, "notes": ["A Bader charge is not an oxidation state: in a salt it's usually smaller, and in an alloy it also counts how the atoms share the space.", "Our own script averages the atoms' charges, and gives any maximum of the density on a bond between two like atoms of a non-metal or metalloid to those atoms.", "Electrons between the atoms, as in an electride, count as an atom's unless the density has a maximum there."], "values": {"mean_charges_e": {"Sc": 1.61, "Ni": -0.66, "Ge": -0.3}, "mean_basin_volumes_Å3": {"Sc": 10.4, "Ni": 14.6, "Ge": 16.9}}, "structure": {"cell": {"a": 3.995, "c": 8.17}, "sites": [["Sc", "2c", "1/3", "2/3", 0.25], ["Ni", "4f", "1/3", "2/3", 0.5806], ["Ge", "2a", 0, 0, 0]], "relaxed_in": "r²SCAN", "starting_structure": "a calculated one from the Alexandria database"}, "ground_state": {"method": "r²SCAN", "program": "our DFT code", "energy_above_hull_meV_per_atom": 27, "magnetic_order": "none"}, "run_times": {"this_property": ["Our DFT code, r²SCAN single point with Bader charges (8 atoms, 882 k-points): 23 s on 4 vCPUs (AMD EPYC)."]}}